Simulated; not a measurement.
{"formula": "Sr3SeS2", "space_group": "Immm", "property": "band gap", "method": {"name": "HSE06, without phonons or spin–orbit coupling, but for the values that name the coupling", "program": "dft", "known_error": "In our tests on 150 semiconductors to which it gave 1 to 4 eV, HSE06 missed the measured gap by 0.3 eV on average, and was up to about 1 eV too narrow in ionic ones."}, "notes": ["In our tests on 16 gaps under 4 eV, HSE06 with the coupling was 0.2 eV narrower than measured on average, and it can be 1 eV narrower in an ionic crystal.", "Coordinates of k are in the reciprocal axes of the conventional cell."], "values": {"band_gap_eV": 3.25, "gap_type": "indirect", "valence_top_at": "Γ", "conduction_bottom_at": "zone-boundary point k = (0.5, 0, 0.5)", "least_direct_gap_eV": 3.7, "least_direct_gap_at": "zone-boundary point k = (0, 0, 1)", "band_gap_with_spin_orbit_eV": 3.19}, "structure": {"cell": {"a": 4.304, "b": 6.098, "c": 12.926}, "sites": [["Sr", "2a", 0, 0, 0], ["Sr", "4i", 0, 0, 0.3279], ["Se", "2d", 0.5, 0, 0.5], ["S", "4j", 0.5, 0, 0.166]], "relaxed_in": "r²SCAN+rVV10", "starting_structure": "a calculated one from the Alexandria database"}, "ground_state": {"method": "r²SCAN+rVV10", "program": "dft", "energy_above_hull_meV_per_atom": 7, "band_gap_eV": 2.7, "magnetic_order": "none"}, "notes_on_the_results": {"notes": ["The gap with spin–orbit coupling is HSE06's, less the 0.06 eV that the coupling takes from the gap in r²SCAN on this structure."]}, "run_times": {"this_property": ["HSE06 single point with band energies (6 atoms, 72 k-points, bands at 2 k-points): 14 s on 16 vCPUs (AMD EPYC).", "r²SCAN single point, 2 runs (6 atoms): 7 s (72 k-points) and 11 s (240 k-points) on 4 vCPUs (AMD EPYC).", "r²SCAN single point with band energies, 2 runs (6 atoms, 72 k-points): 8 s (bands at 33 k-points) and 12 s (bands at 78 k-points) on 4 vCPUs (AMD EPYC).", "r²SCAN+SOC single point with band energies (6 atoms, 72 k-points, with a search for the band edges over many further k-points): 8 s on 16 vCPUs (AMD EPYC).", "Together these used 8.4 vCPU-minutes.", "Of these, the runs added for a study of the band edges with spin–orbit coupling (methods run: r²SCAN, r²SCAN+SOC) used 4.7 vCPU-minutes.", "A calculation may also rest on runs that weren't added for it."]}}